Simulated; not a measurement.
{"formula": "Ca2TeS", "space_group": "R-3m", "property": "relaxed structure and formation energy", "method": {"name": "r²SCAN+rVV10", "program": "dft", "known_error": "On compounds with a large volume per atom in our tests, it missed measured formation enthalpies by 0.06 eV per atom and volumes by 1.7% on average. Its competing phases and elements may have used any of our builds. Put on one zero, their energies agreed within 0.13 meV per atom in nine of ten, but about one magnetic run in fifty ended in another state."}, "notes": ["A learned potential took the relaxation's first steps, and DFT finished it. No distortion of lower symmetry was looked for, except any that an order of spins or orbitals brings, so the crystal may be unstable against one.", "The values with spin–orbit coupling rest on a further run, with no atom moved. All the others leave it out.", "The hull is built from a list of measured and predicted phases of these elements, in the same method. Most of those were relaxed by a learned potential and then loosely by DFT, which in a few left the potential's cell as it was.", "The formation energy is relative to fcc Ca, trigonal Te and orthorhombic S₈.", "Our list of phases has no other structure of this formula, so none was compared.", "The gap in r²SCAN+rVV10 is typically 20 to 30% too narrow, by our tests.", "With spin–orbit coupling a gap in r²SCAN+rVV10 is usually too narrow, so it needn't be nearer the real one than the gap without."], "structure": {"cell": {"a": 4.237, "c": 20.943}, "sites": [["Ca", "6c", 0, 0, 0.2416], ["Te", "3a", 0, 0, 0], ["S", "3b", 0, 0, 0.5]], "relaxed_in": "r²SCAN+rVV10", "before_relaxation": {"source": "a calculated one from the Alexandria database", "space_group": "R-3m", "cell": {"a": 4.265, "c": 21.136}, "sites": [["Ca", "6c", 0, 0, 0.2415], ["Te", "3a", 0, 0, 0], ["S", "3b", 0, 0, 0.5]]}}, "values": {"formation_energy_eV_per_atom": -2.154, "energy_above_hull_meV_per_atom": 52, "cohesive_energy_eV_per_atom": 4.66, "band_gap_eV": 1.68, "gap_is_direct": false, "least_direct_gap_eV": 2.6, "density_g_per_cm3": 3.67, "volume_Å3_per_atom": 27.13, "magnetic_order": "none", "formation_energy_with_spin_orbit_eV_per_atom": -2.149, "band_gap_with_spin_orbit_eV": 1.44, "least_direct_gap_with_spin_orbit_eV": 2.53, "dimensions_of_bonding": 3, "is_polar": false, "nearest_neighbours_Å": {"Ca–S": 2.91, "Ca–Te": 3.11}, "neighbours": {"Ca": "3 S at 2.91 Å and 3 Te at 3.11 Å [CaS₃Te₃ octahedron, angles 86 to 94°]", "Te": "6 Ca at 3.11 Å", "S": "6 Ca at 2.91 Å"}, "shortest_distances_of_other_pairs_Å": {"Ca–Ca": 3.98}, "lowest_mixture_of_other_formulas": [{"formula": "CaS", "space_group": "Fm-3m", "share_of_atoms": 0.5, "formation_energy_eV_per_atom": -2.485, "structure_is_from": "the Materials Project"}, {"formula": "CaTe", "space_group": "Fm-3m", "share_of_atoms": 0.5, "formation_energy_eV_per_atom": -1.927, "structure_is_from": "the Materials Project"}], "energy_above_that_mixture_meV_per_atom": 52}, "notes_on_the_results": {"notes": ["Through its 3 Te and 3 S, Ca shares edges with 12 Ca, and corners with 6 Ca (Ca–S/Te–Ca 180°).", "No moments survive from a start with parallel spins.", "The band gap is indirect, from Γ to the zone-boundary point k = (0, 0.5, 1). The least direct gap lies at the zone-boundary point k = (0, 0.5, 1). Here k is in the reciprocal axes of the conventional cell."]}, "run_times": {"relaxation_and_ground_state": ["The learned potential PET-MAD, first guess at the structure, which DFT may not use (4 atoms): 18 s on 4 vCPUs (AMD EPYC).", "r²SCAN+rVV10 single point, 3 runs (4 atoms): from 5 s (64 k-points) to 8 s (392 k-points) on 4 vCPUs (AMD EPYC), summing to 20 s.", "r²SCAN+rVV10 relaxation (4 atoms, 108 k-points, 5 steps): 7 s on 4 vCPUs (AMD EPYC).", "r²SCAN+rVV10 single point with band energies, 2 runs (4 atoms, 108 k-points): 6 s (bands at 8 k-points) and 9 s (bands at 68 k-points) on 4 vCPUs (AMD EPYC).", "r²SCAN+rVV10+SOC single point with band energies (4 atoms, 64 k-points, bands at 10 k-points): 9 s on 4 vCPUs (AMD EPYC).", "r²SCAN+rVV10+SOC single point with band energies (4 atoms, 64 k-points, with a search for the band edges over many further k-points): 6 s on 16 vCPUs (AMD EPYC).", "Together these used 6.2 vCPU-minutes."]}}